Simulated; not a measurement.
{"formula": "Ir2CrSi", "space_group": "I4/mmm", "property": "magnetic ground state among collinear orders", "method": {"name": "r²SCAN", "program": "dft", "known_error": "On metals of V to Ni other than oxides and halides in our tests, it told rightly whether a magnet has a net moment or is an antiferromagnet in 82 of 96, made strong magnets' net moments 14% too large on average, and gave moments to 13 of 22 that have no magnetic order. Its competing phases and elements may have used any of our builds. Put on one zero, their energies agreed within 0.13 meV per atom in nine of ten, but about one magnetic run in fifty ended in another state."}, "notes": ["The moments are spins alone, and a site's is that within a sphere whose radius is about 0.4 of its atom's shortest bond.", "The values with spin–orbit coupling rest on a further run, with no atom moved and the spins started along c. All the others leave it out.", "r²SCAN puts the magnetic metals Cr, Fe and Co too low in energy beside many of their compounds, so one that has been made can seem unstable, most of all where that element is among its competing phases.", "Plain r²SCAN's moments in the antiferromagnetic metals that we tested were about right where the measured ones are large, but 1 to 2 μB too high where those are about 2 μB or less. Plain r²SCAN also gives moments, small or large, to many metals that have no magnetic order."], "caution": "Some of these results are doubtful; see the notes after them.", "structure": {"cell": {"a": 3.903, "c": 6.971}, "sites": [["Ir", "4d", 0, 0.5, 0.25], ["Cr", "2a", 0, 0, 0], ["Si", "2b", 0, 0, 0.5]], "relaxed_in": "r²SCAN", "starting_structure": "a calculated one from the Alexandria database"}, "values": {"magnetic_order": "antiferromagnetic", "kind_of_order_is_decided_in_this_method": true, "net_moment_μB_per_formula_unit": 0.0, "site_moments_μB": {"Cr": [2.55, -2.55], "Si": [0.06, -0.06]}, "with_spin_orbit": {"sizes_of_spin_moments_μB": {"Cr": 2.54}}, "without_it_on_the_same_k_points": {"sizes_of_spin_moments_μB": {"Cr": 2.56}}, "list_of_orders": [{"order": "the ground state's order (spins opposed in none of the Cr–Cr pairs at 3.89 Å, all at 4.44 Å and none at 6.98 Å)", "energy_meV_per_magnetic_atom": -135}, {"order": "spins opposed in half of the Cr–Cr pairs at 3.89 Å, 3/4 at 4.44 Å and none at 6.98 Å", "energy_meV_per_magnetic_atom": -93}, {"order": "spins opposed in half of the Cr–Cr pairs at 3.89 Å, half at 4.44 Å and all at 6.98 Å", "energy_meV_per_magnetic_atom": -87}, {"order": "spins opposed in half of the Cr–Cr pairs at 3.89 Å, half at 4.44 Å and none at 6.98 Å", "energy_meV_per_magnetic_atom": -78}, {"order": "spins opposed in all of the Cr–Cr pairs at 3.89 Å, half at 4.44 Å and none at 6.98 Å", "energy_meV_per_magnetic_atom": -52}, {"order": "parallel spins", "energy_meV_per_magnetic_atom": 0}]}, "ground_state": {"method": "r²SCAN", "program": "dft", "energy_above_hull_meV_per_atom": 47}, "notes_on_the_results": {"notes": ["By their coarse meshes of k-points, the list's energies can be several meV off.", "Spins are parallel out to 3.90 Å, and opposed in all of the Cr–Cr pairs at 4.45 Å and in none at 5.52 Å. The spins form alternating (001) layers, 3.5 Å apart.", "This is the lowest state found from nine collinear starts. The list's distances and energies, per Cr, are from rougher runs with fewer k-points, on the structure relaxed from parallel spins. With the two compared states relaxed and with the full k-points, this state lies 134 meV per Cr below parallel spins. The list leaves out further states, from −77 up."]}}